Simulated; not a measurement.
{"formula": "CrO3", "space_group": "Pmc2_1", "property": "effective masses", "method": {"name": "r²SCAN+rVV10 without spin–orbit coupling or phonons, as the bare bands' conductivity masses, averaged over each edge's carriers at 300 K", "program": "The DFT code and BoltzTraP2 26.3.1", "known_error": "We have no test on bands as narrow as its holes', whose masses depend strongly on the functional, and whose real carriers often hop as small polarons, while in our tests the electrons' masses of 12 semiconductors were 8% off HSE06's."}, "notes": ["A carrier's mass is the harmonic mean over directions.", "The distance to the next band is the least at one k-point, among the states within 0.1 eV of the edge.", "Coordinates of k are in the reciprocal axes of the conventional cell.", "The remaining notes are on the crystal's structure and ground state.", "The gap in r²SCAN+rVV10 is typically 20 to 30% too narrow, by our tests."], "structure": {"cell": {"a": 3.069, "b": 6.475, "c": 5.414}, "sites": [["Cr", "2a", 0, 0.2296, 0], ["O", "2a", 0, 0.0048, 0.4245], ["O", "2a", 0, 0.3536, 0.7517], ["O", "2b", 0.5, 0.2834, 0.1447]], "relaxed_in": "r²SCAN+rVV10", "starting_structure": "a calculated one from the Alexandria database"}, "values": {"electron_mass_mₑ": 1.8, "electron_masses_by_direction_mₑ": {"along a": 0.81, "along b": 3.9, "along c": 6.7}, "electron_density_of_states_mass_mₑ": 2.7, "effective_density_of_conduction_states_at_300_K_per_cm3": 1.1e+20, "conduction_bottom_at": "zone-boundary point k = (0.5, 0.5, 0)", "distance_to_the_next_conduction_band_eV": 0.29, "hole_mass_mₑ": 4.3, "hole_masses_by_direction_mₑ": {"along c": 3.0, "along b": 4.1, "along a": 8.3}, "hole_density_of_states_mass_mₑ": 6.1, "effective_density_of_valence_states_at_300_K_per_cm3": 3.8e+20, "valence_top_at": "near k = (0.31, 0, 0)", "distance_to_the_next_valence_band_eV": 0.05}, "ground_state": {"method": "r²SCAN+rVV10", "program": "dft", "energy_above_hull_meV_per_atom": 90, "magnetic_order": "none"}, "notes_on_the_results": {"notes": ["The remaining notes are on the crystal's structure and ground state.", "Another structure of this formula, one from the Materials Project in space group Ama2, lies 47 meV per atom below the crystal."]}, "run_times": {"this_property": ["r²SCAN+rVV10 single point with band energies (8 atoms, 90 k-points, bands at 96 k-points): 14 s on 4 vCPUs (Intel Xeon).", "r²SCAN+rVV10 single point with band energies, 4 runs (8 atoms, 90 k-points): from 9 s (bands at 320 k-points) to 13 s (bands at 282 k-points) on 16 vCPUs (Intel Xeon), summing to 43 s.", "BoltzTraP2, band interpolation and Boltzmann transport (8 atoms, 4 bands, 589 irreducible k-points): 11 s on 4 vCPUs (Intel Xeon).", "Together these used 13 vCPU-minutes."]}}